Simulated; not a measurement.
{"formula": "K2CdZrSe4", "space_group": "P2/m", "property": "spin–orbit splittings at the band edges", "method": {"name": "r²SCAN with spin–orbit coupling", "program": "dft", "known_error": "In our tests on 11 semiconductors with no atom heavier than tellurium, r²SCAN's split-off energies were typically 5% under the measured ones (in Carrier and Wei, arXiv:cond-mat/0403409), while its gaps are usually too narrow, and its spin splittings have had only one test against measurement (Sakano et al., arXiv:1205.3005)."}, "notes": ["The bands, and so the gap, were made self-consistent with spin–orbit coupling, with no atom moved.", "The crystal has an inversion, which with time reversal keeps every level twofold, so no band's spins are split.", "Coordinates of k are in the reciprocal axes of the conventional cell."], "caution": "The crystal's structure or ground state is in some doubt; see the notes after the results.", "values": {"r²SCAN_gap_without_the_coupling_eV": 0.82, "r²SCAN_gap_with_the_coupling_eV": 0.81, "valence_top_at": "zone-boundary point k = (0.5, 0, 0)", "conduction_bottom_at": "Γ", "valence_spin_splitting_meV": 0, "valence_spin_splitting_coefficient_α_eV_Å": 0, "conduction_spin_splitting_meV": 0, "conduction_spin_splitting_coefficient_α_eV_Å": 0}, "structure": {"cell": {"a": 7.153, "b": 4.006, "c": 7.858, "beta": 108.21}, "sites": [["K", "1a", 0, 0, 0], ["K", "1e", 0.5, 0.5, 0], ["Cd", "1f", 0, 0.5, 0.5], ["Zr", "1g", 0.5, 0, 0.5], ["Se", "2m", 0.244, 0, 0.6941], ["Se", "2n", 0.2845, 0.5, 0.2944]], "relaxed_in": "r²SCAN+rVV10", "starting_structure": "a calculated one from the Alexandria database"}, "ground_state": {"method": "r²SCAN+rVV10", "program": "dft", "energy_above_hull_meV_per_atom": 18, "magnetic_order": "none"}, "notes_on_the_results": {"notes": ["Without the coupling, neither edge is a threefold level that lies clear of the other bands, so no split-off energy is given.", "The remaining notes are on the crystal's structure and ground state.", "At its size, the gap in r²SCAN+rVV10 is typically 20 to 40% too narrow, by our tests, and can be under half the real one."]}, "run_times": {"this_property": ["r²SCAN single point, 2 runs (8 atoms): 9 s (48 k-points) and 28 s (180 k-points) on 4 vCPUs (Intel Xeon).", "r²SCAN single point with band energies (8 atoms, 120 k-points, bands at 192 k-points): 8 s on 16 vCPUs (AMD EPYC).", "r²SCAN single point with band energies (8 atoms, 120 k-points, bands at 35 k-points): 26 s on 4 vCPUs (Intel Xeon).", "r²SCAN+SOC single point with band energies (8 atoms, 72 k-points, with a search for the band edges over many further k-points): 15 s on 16 vCPUs (Intel Xeon).", "Together these used 10 vCPU-minutes."]}}